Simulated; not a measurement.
{"formula": "Mg5Ag6Ge", "space_group": "Immm", "property": "plasma frequency and Fermi velocity", "method": {"name": "r²SCAN", "program": "The DFT code and BoltzTraP2 26.3.1", "known_error": "In our tests on 28 metals, its plasma frequencies missed the measured ones by 13% in the median and were mostly too high, most of all in the magnets Fe and FeSn, at 1.7 and 2.6 times the measured."}, "notes": ["BoltzTraP2 interpolated the bands from 1173 irreducible k-points. The sums over the Fermi surface are at 300 K, without spin–orbit coupling. The plasma frequency is Drude's, unscreened. All electrons are taken to have one mean free path λ, which isn't calculated. Correlations that make electrons heavier are left out."], "values": {"plasma_frequency_eV": 5.94, "rms_fermi_velocity_1e5_m_per_s": 9.91, "resistivity_times_mean_free_path_1e-16_ohm_m2": 14.5, "lowest_plasma_frequency_eV": 5.45, "highest_plasma_frequency_eV": 6.64, "resistivity_times_mean_free_path_along_best_axis_1e-16_ohm_m2": 12.1, "resistivity_times_mean_free_path_along_worst_axis_1e-16_ohm_m2": 17.1}, "structure": {"cell": {"a": 4.611, "b": 6.673, "c": 13.941}, "sites": [["Mg", "2a", 0, 0, 0], ["Mg", "4i", 0, 0, 0.3306], ["Mg", "4j", 0.5, 0, 0.1661], ["Ag", "4h", 0, 0.2476, 0.5], ["Ag", "8l", 0, 0.2514, 0.1664], ["Ge", "2d", 0.5, 0, 0.5]], "relaxed_in": "r²SCAN", "starting_structure": "a calculated one from the Alexandria database"}, "ground_state": {"method": "r²SCAN", "program": "dft", "energy_above_hull_meV_per_atom": 75, "magnetic_order": "none"}, "notes_on_the_results": {"notes": ["The plasma frequency is 6.64 eV along a, 5.66 along b and 5.45 along c, with a root mean square of 5.94. On their own k-mesh, these sums have 0.25 states per eV and atom at the Fermi level.", "The resistivity times λ is 12.1 × 10⁻¹⁶ Ω m² along a, 15.4 along b and 17.1 along c, with a harmonic mean of 14.5."]}, "run_times": {"this_property": ["r²SCAN single point with band energies, 8 runs (12 atoms, 192 k-points): from 10 s (bands at 66 k-points) to 27 s (bands at 320 k-points) on 16 vCPUs (AMD EPYC), summing to 2.5 min.", "BoltzTraP2, band interpolation and Boltzmann transport, 4 runs (12 atoms, 6 bands): from 12 s (159 irreducible k-points) to 16 s (1,173 irreducible k-points) on 4 vCPUs (AMD EPYC), summing to 54 s.", "Together these used 44 vCPU-minutes."]}}